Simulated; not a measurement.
{"formula": "Rh3IrPt4", "space_group": "I4/mmm", "property": "plasma frequency and Fermi velocity", "method": {"name": "r²SCAN", "program": "The DFT code and BoltzTraP2 26.3.1", "known_error": "In our tests on 28 metals, its plasma frequencies missed the measured ones by 13% in the median and were mostly too high, most of all in the magnets Fe and FeSn, at 1.7 and 2.6 times the measured."}, "notes": ["BoltzTraP2 interpolated the bands from 7560 irreducible k-points. The sums over the Fermi surface are at 300 K, without spin–orbit coupling. The plasma frequency is Drude's, unscreened. All electrons are taken to have one mean free path λ, which isn't calculated. Correlations that make electrons heavier are left out."], "structure": {"cell": {"a": 3.881, "c": 15.457}, "sites": [["Rh", "2a", 0, 0, 0], ["Rh", "4e", 0, 0, 0.2503], ["Ir", "2b", 0, 0, 0.5], ["Pt", "8g", 0, 0.5, 0.1247]], "relaxed_in": "r²SCAN", "starting_structure": "a calculated one from the Alexandria database"}, "values": {"plasma_frequency_eV": 7.48, "rms_fermi_velocity_1e5_m_per_s": 4.5, "resistivity_times_mean_free_path_1e-16_ohm_m2": 4.36, "lowest_plasma_frequency_eV": 7.42, "highest_plasma_frequency_eV": 7.6, "resistivity_times_mean_free_path_along_best_axis_1e-16_ohm_m2": 4.32, "resistivity_times_mean_free_path_along_worst_axis_1e-16_ohm_m2": 4.37}, "ground_state": {"method": "r²SCAN", "program": "dft", "energy_above_hull_meV_per_atom": 50, "magnetic_order": "none"}, "notes_on_the_results": {"notes": ["The plasma frequency is 7.42 eV in the ab plane and 7.60 along c, with a root mean square of 7.48. On their own k-mesh, these sums have 1.54 states per eV and atom at the Fermi level.", "The resistivity times λ is 4.37 × 10⁻¹⁶ Ω m² in the ab plane and 4.32 along c, with a harmonic mean of 4.36."]}, "run_times": {"this_property": ["r²SCAN single point with band energies, 2 runs (8 atoms, 400 k-points): 17 s (bands at 65 k-points) and 29 s (bands at 161 k-points) on 4 vCPUs (Intel Xeon).", "r²SCAN single point with band energies, 19 runs (8 atoms, 400 k-points): from 11 s to 33 s (both of those: bands at 945 k-points) on 16 vCPUs, summing to 6.4 min.", "BoltzTraP2, band interpolation and Boltzmann transport, 5 runs (8 atoms, 15 bands): from 7 s (65 irreducible k-points) to 58 s (2,669 irreducible k-points) on 4 vCPUs (Intel Xeon), summing to 1.7 min.", "BoltzTraP2, band interpolation and Boltzmann transport (8 atoms, 15 bands, 7,560 irreducible k-points): 7.2 min on 32 vCPUs (AMD EPYC).", "Together these used 5.7 vCPU-hours."]}}